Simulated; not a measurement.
{"formula": "Ru2CrAl", "space_group": "P4/mmm", "property": "magnetic ground state among collinear orders", "method": {"name": "r²SCAN", "program": "dft", "known_error": "On metals of V to Ni other than oxides and halides in our tests, it told rightly whether a magnet has a net moment or is an antiferromagnet in 82 of 96, made strong magnets' net moments 14% too large on average, and gave moments to 13 of 22 that have no magnetic order. Its competing phases and elements may have used any of our builds. Put on one zero, their energies agreed within 0.13 meV per atom in nine of ten, but about one magnetic run in fifty ended in another state."}, "notes": ["The moments are spins alone, and a site's is that within a sphere whose radius is about 0.4 of its atom's shortest bond.", "r²SCAN puts the magnetic metals Cr, Fe and Co too low in energy beside many of their compounds, so one that has been made can seem unstable, most of all where that element is among its competing phases.", "Plain r²SCAN's moments in the antiferromagnetic metals that we tested were about right where the measured ones are large, but 1 to 2 μB too high where those are about 2 μB or less. Plain r²SCAN also gives moments, small or large, to many metals that have no magnetic order."], "caution": "Some of these results are doubtful; see the notes after them.", "structure": {"cell": {"a": 4.217, "c": 2.973}, "sites": [["Ru", "2e", 0, 0.5, 0.5], ["Cr", "1a", 0, 0, 0], ["Al", "1c", 0.5, 0.5, 0]], "relaxed_in": "r²SCAN", "starting_structure": "a calculated one from the Open Quantum Materials Database"}, "values": {"magnetic_order": "antiferromagnetic", "kind_of_order_is_decided_in_this_method": true, "net_moment_μB_per_formula_unit": 0.0, "site_moments_μB": {"Cr": [2.22, -2.22]}, "list_of_orders": [{"order": "spins opposed in none of the Cr–Cr pairs at 2.95 Å and half at 4.23 Å", "energy_meV_per_magnetic_atom": -4.4}, {"order": "the ground state's order (spins opposed in all of the Cr–Cr pairs at 2.95 Å and all at 4.23 Å)", "energy_meV_per_magnetic_atom": -3.3}, {"order": "parallel spins", "energy_meV_per_magnetic_atom": 0}, {"order": "spins opposed in half of the Cr–Cr pairs at 2.95 Å and all at 4.23 Å", "energy_meV_per_magnetic_atom": 2.2}]}, "ground_state": {"method": "r²SCAN", "program": "dft", "energy_above_hull_meV_per_atom": 44}, "notes_on_the_results": {"notes": ["By their coarse meshes of k-points, the list's energies can be several meV off.", "The crystal lies 44 meV per atom above another structure of this formula, one from OQMD in space group P4/mmm too but with its atoms arranged differently.", "Spins are opposed in all of the Cr–Cr pairs at 2.97 Å and in all at 4.22 Å. The spins form alternating (111) layers, 2.1 Å apart.", "This is the lowest state found from 15 collinear starts. The list's distances and energies, per Cr, are from rougher runs with fewer k-points, on the structure relaxed from parallel spins. With the two compared states relaxed and with the full k-points, this state lies 10.8 meV per Cr below parallel spins. The order that is lowest in the list has no final run to set against this one, so the pattern of the opposed spins is in doubt. The list leaves out further states, from +3.8 up."]}}